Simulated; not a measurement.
{"formula": "Np4PuS5", "space_group": "I4/m", "property": "magnetic ground state among collinear orders", "method": {"name": "r²SCAN", "program": "dft", "known_error": "On compounds of Ce, Yb and the actinides in our tests, it told rightly whether a magnet has a net moment or is an antiferromagnet in 29 of 41, and gave moments to 30 of 43 that have no magnetic order."}, "notes": ["The moments are spins alone, and a site's is that within a sphere whose radius is about 0.4 of its atom's shortest bond.", "The values with spin–orbit coupling rest on a further run, with no atom moved and the spins started along c. All the others leave it out. A small change in an actinide's spin doesn't show that the coupling matters little.", "A partly filled 5f shell has several states in r²SCAN, and a calculation can end in one that is up to 0.1 eV per atom above the lowest, with another gap and another ranking of the magnetic orders. In our tests, r²SCAN's volumes for metals with moments on uranium, plutonium or americium ran from 6% too small to 15% too large.", "The moments on neptunium and plutonium are the spins alone, without the orbital moment, which opposes the spin and is usually as large or larger. The real moments on neptunium and plutonium, and their order, may be quite different, and in many such metals they vanish. With five 5f electrons plutonium's real moment is about 1 μB at most, and with six it is zero, so a larger spin here doesn't mean a larger real moment.", "The fillings of the 5f orbitals in these states weren't compared, so some of the difference between them may not be a coupling of the spins.", "DFT can miss strong correlation in the 5f bands of neptunium and plutonium, so the real states at the Fermi level may be quite different.", "r²SCAN can give a metal moments that are too large, or that the real one lacks, and can choose the wrong order."], "caution": "Some of these results are doubtful; see the notes after them.", "structure": {"cell": {"a": 8.936, "c": 5.653}, "sites": [["Np", "8h", 0.2009, 0.3998, 0], ["Pu", "2a", 0, 0, 0], ["S", "2b", 0, 0, 0.5], ["S", "8h", 0.0998, 0.6999, 0]], "relaxed_in": "r²SCAN", "starting_structure": "a calculated one from the Alexandria database"}, "values": {"magnetic_order": "antiferromagnetic", "kind_of_order_is_decided_in_this_method": true, "net_moment_μB_per_formula_unit": 0.0, "site_moments_μB": {"Np": [3.68, -3.68, 3.64, -3.64], "Pu": [4.95, -4.95]}, "with_spin_orbit": {"sizes_of_spin_moments_μB": {"Np": 3.48, "Pu": 4.7}}, "without_it_on_the_same_k_points": {"sizes_of_spin_moments_μB": {"Np": 3.66, "Pu": 4.95}}, "list_of_orders_from_another_structure_or_filling": [{"order": "the ground state's order (spins opposed in half of the Np–Np pairs at 3.99 Å, half of the Np–Pu pairs at 3.99 Å, all at 5.63 Å, all of the Np–Np pairs at 5.64 Å and all of the Pu–Pu pairs at 5.65 Å)", "energy_meV_per_magnetic_atom": -126}, {"order": "spins opposed in 4/9 of the Np–Np pairs at 3.99 Å, 1/6 of the Np–Pu pairs at 3.99 Å, half at 5.63 Å, 2/5 of the Np–Np pairs at 5.64 Å and none of the Pu–Pu pairs at 5.65 Å", "energy_meV_per_magnetic_atom": -111}, {"order": "spins opposed in 4/9 of the Np–Np pairs at 3.99 Å, half of the Np–Pu pairs at 3.99 Å, half at 5.63 Å, 2/5 of the Np–Np pairs at 5.64 Å and none of the Pu–Pu pairs at 5.65 Å", "energy_meV_per_magnetic_atom": -60}, {"order": "parallel spins", "energy_meV_per_magnetic_atom": 0}, {"order": "Np opposed to Pu (spins opposed in none of the Np–Np pairs at 3.99 Å, all of the Np–Pu pairs at 3.99 Å, all at 5.63 Å, none of the Np–Np pairs at 5.64 Å and none of the Pu–Pu pairs at 5.65 Å)", "energy_meV_per_magnetic_atom": 17.1}]}, "ground_state": {"method": "r²SCAN", "program": "dft", "energy_above_hull_meV_per_atom": 1}, "notes_on_the_results": {"notes": ["By their coarse meshes of k-points, the list's energies can be several meV off.", "The runs in the list of orders had another structure, spin state or filling of the orbitals than the ground state, so their energies don't measure the coupling of its spins.", "Spins are opposed in half of the Np–Pu pairs at 3.99 Å and in half of the Np–Np pairs at 4.00 Å. The spins form alternating (101) layers, 1.0 Å apart. The pairs that S bridges at over 140° are Np–S–Np at 5.64 Å (180°) and 5.65 Å (180°), all opposed; Pu–S–Pu at 5.65 Å (180°), all opposed; and Np–S–Pu at 5.66 Å (180°), all opposed.", "This is the lowest state found from 13 collinear starts. The list's distances and energies, per Np or Pu atom, are from rougher runs with fewer k-points, on the structure to which parallel spins first relaxed. With the two compared states relaxed and with the full k-points, this state lies 57 meV per Np or Pu atom below parallel spins. The list leaves out further states, from −45 up.", "Parallel spins gain 74 meV per Np or Pu atom by a distortion that changes the crystal's symmetry, to which an opposed order led, and the comparison allows for that. Much of that gain may come from another filling of the f orbitals, and not from the atoms' moves.", "In its magnetic order, a distortion strains the crystal by up to 1.2% and shifts atoms by up to 0.03 Å, which is averaged out in the structure that is given."]}}